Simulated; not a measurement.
{"formula": "La2NiPdC", "space_group": "P4/mmm", "property": "Bader charges", "method": {"name": "r²SCAN, with Bader's analysis of the density", "program": "our DFT code", "known_error": "In our tests on over 100 crystals, our DFT code's and VASP's mean charges of an element differed by 0.01 e in the median, and by about 0.3 e at most, in perchlorates, where our DFT code's match a calculation with all the electrons."}, "notes": ["A Bader charge is not an oxidation state: in a salt it's usually smaller, and in an alloy it also counts how the atoms share the space.", "Our own script averages the atoms' charges, and gives any maximum of the density on a bond between two like atoms of a non-metal or metalloid to those atoms.", "Electrons between the atoms, as in an electride, count as an atom's unless the density has a maximum there."], "structure": {"cell": {"a": 5.325, "c": 3.617}, "sites": [["La", "2e", 0, 0.5, 0.5], ["Ni", "1a", 0, 0, 0], ["Pd", "1c", 0.5, 0.5, 0], ["C", "1b", 0, 0, 0.5]], "relaxed_in": "r²SCAN", "starting_structure": "a calculated one from the Alexandria database"}, "values": {"mean_charges_e": {"La": 1.5, "Ni": -0.21, "Pd": -1.33, "C": -1.47}, "mean_basin_volumes_Å3": {"La": 21.9, "Ni": 17.0, "Pd": 28.5, "C": 13.2}}, "ground_state": {"method": "r²SCAN", "program": "our DFT code", "energy_above_hull_meV_per_atom": 37, "magnetic_order": "none"}, "run_times": {"this_property": ["Our DFT code, r²SCAN single point with Bader charges (5 atoms, 882 k-points): 15 s on 4 vCPUs (AMD EPYC)."]}}